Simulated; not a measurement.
{"formula": "Tl3AsSe3", "space_group": "R3m", "property": "relaxed structure and ground state", "method": {"name": "BEEF-vdW", "program": "VASP 6.6.1", "in_general": "The crystal is relaxed with density functional theory in VASP, a plane-wave PAW code, using BEEF-vdW, a nonlocal van der Waals functional that was trained on molecules, solids and surfaces, with spin. DFT starts from a learned potential's guess (PET-MAD or PET-OMat) where that lies near the starting structure, and from the starting structure too where the guess goes far. A few collinear magnetic orders are tried wherever a moment survives, and the relaxation keeps the starting symmetry unless such an order lowers it. All this is at 0 K, for perfectly ordered crystals, without zero-point energy, spin–orbit coupling or a Hubbard U. VASP gives the energies, forces and stresses, and our own optimiser moves the atoms and the cell, with the stress corrected for the finite cutoff.", "caveats": ["Spin–orbit coupling, which is left out, may narrow this gap. In our tests on 202 insulators with thallium, pooled over methods from PBE and r²SCAN to hybrids and G₀W₀, it took 0.15 eV off the gap in the median, and up to 1.0."]}, "values": {"volume_Å3_per_atom": 32.78, "density_g_per_cm3": 6.69, "formation_energy_eV_per_atom": -0.352, "band_gap_eV": 1.06, "least_direct_gap_eV": 1.11, "magnetic_order": "none"}, "structure": {"cell": {"a": 10.419, "c": 7.322}, "sites": [["Tl", "9b", 0.134, 0.866, 0], ["As", "3a", 0, 0, 0.5864], ["Se", "9b", 0.1222, 0.8778, 0.4441]], "relaxed_in": "BEEF-vdW", "starting_structure": "a calculated one from the Materials Project", "before_relaxation": {"space_group": "R3m", "cell": {"a": 10.11, "c": 7.133}, "sites": [["Tl", "9b", 0.1321, 0.8679, 0], ["As", "3a", 0, 0, 0.5914], ["Se", "9b", 0.1235, 0.8765, 0.4455]]}}, "notes_on_the_results": {"notes": ["Relaxed Tl₃AsSe₃: space group R3m, 7 atoms in the primitive cell, 32.78 Å³ per atom, 6.69 g/cm³", "Neighbours: Tl has 5 Se (2 at 3.25, 1 at 3.26 and 2 at 3.72 Å) [1 more Se at 4.08 Å]. As has 3 Se at 2.44 Å [AsSe₃ trigonal pyramid]. Se has 1 As at 2.44 Å and 5 Tl (2 at 3.25, 1 at 3.26 and 2 at 3.72 Å). The shortest Tl–As distance is 3.87 Å.", "Formation energy: −0.352 eV per atom, from hcp Tl (space group P6_3/mmc), grey As (space group R-3m) and trigonal Se (space group P3_121).", "Magnetism: no moments survive from a start with parallel spins.", "Band gap (BEEF-vdW): 1.06 eV, indirect, from Γ to the zone-boundary point k = (0, 1, 0.5). The least direct gap is 1.11 eV, at the zone-boundary point k = (0, 1, 0.5). Spin–orbit coupling, which is left out, may narrow this gap. In our tests on 202 insulators with thallium, pooled over methods from PBE and r²SCAN to hybrids and G₀W₀, it took 0.15 eV off the gap in the median, and up to 1.0. Here k is in the reciprocal axes of the conventional cell."]}, "run_times": {"this_calculation": ["VASP, BEEF-vdW single point (7 atoms, 3×3×3 k-mesh, spin-polarised, light settings): 34 s on 16 vCPUs (AMD EPYC).", "The learned potential PET-OMat, finite-difference Hessian to precondition DFT's relaxation, 2 runs (7 atoms): 11 to 12 s each on 4 vCPUs (AMD EPYC).", "VASP, BEEF-vdW relaxation, 2 runs (7 atoms, 4 steps): 2.0 min (3×3×3 k-mesh) and 2.3 min (5×5×5 k-mesh) on 16 vCPUs (AMD EPYC).", "VASP, BEEF-vdW single point with band energies (7 atoms, 54 k-points, bands at 74 k-points): 76 s on 16 vCPUs (Intel Xeon).", "Together these used 99 vCPU-minutes."]}}